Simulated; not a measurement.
{"formula": "Eu2Ge2Se5", "space_group": "P2_1/c", "property": "relaxed structure and formation energy", "method": {"name": "r²SCAN+rVV10", "program": "dft"}, "notes": ["A learned potential took the relaxation's first steps, and DFT finished it. No distortion of lower symmetry was looked for, except any that an order of spins or orbitals brings, so the crystal may be unstable against one.", "The hull is built from a list of measured and predicted phases of these elements, in the same method. Most of those were relaxed by a learned potential and then loosely by DFT, which in a few left the potential's cell as it was.", "A label such as Eu1 counts that element's sites, in the structure's order.", "r²SCAN can make the volume of a compound of divalent Eu 5% too small.", "r²SCAN+rVV10 can choose the wrong magnetic order, or give one to a crystal that really has none."], "caution": "Some of these results are doubtful; see the notes after them.", "values": {"formation_energy_eV_per_atom": -1.22, "energy_above_hull_meV_per_atom": 0, "cohesive_energy_eV_per_atom": 4.16, "band_gap_eV": 0.09, "gap_is_direct": true, "least_direct_gap_eV": 0.09, "density_g_per_cm3": 6.09, "volume_Å3_per_atom": 25.56, "magnetic_order": "antiferromagnetic", "kind_of_order_is_decided_in_this_method": false, "net_moment_μB_per_formula_unit": 0.0, "dimensions_of_bonding": 3, "is_polar": false, "nearest_neighbours_Å": {"Ge–Se": 2.33, "Eu–Se": 3.01}, "neighbours": {"Eu1": "9 Se at 3.09 to 3.50 Å and 1 Ge at 3.45 Å", "Eu2": "8 Se at 3.01 to 3.54 Å", "Ge1": "4 Se (3 at 2.34 to 2.46 and 1 at 3.24 Å) and 1 Ge at 2.43 Å [GeSe₄, with angles of 78 to 168°; 1 more Se at 3.84 Å]", "Ge2": "3 Se (1 at 2.33, 1 at 2.37 and 1 at 2.40 Å), 1 Ge at 2.43 Å and 1 Eu at 3.45 Å [GeSe₃, with angles of 98, 102 and 121°]", "Se1, Se4 and Se5": "1 Ge at 2.34 to 2.40 Å and 4 Eu at 3.01 to 3.50 Å", "Se2": "2 Ge at 2.40 and 2.46 Å (84° apart) and 2 Eu at 3.13 and 3.54 Å", "Se3": "2 Ge at 2.33 and 3.24 Å and 3 Eu (1 at 3.12, 1 at 3.30 and 1 at 3.48 Å)"}, "lowest_mixture_of_other_formulas": [{"formula": "Eu3Se4", "space_group": "I-43d", "share_of_atoms": 0.518, "formation_energy_eV_per_atom": -2.085, "structure_is_by_analogy": true}, {"formula": "GeSe", "space_group": "R-3m", "share_of_atoms": 0.37, "formation_energy_eV_per_atom": -0.242, "structure_is_from": "Alexandria"}, {"formula": "GeSe2", "space_group": "I-42d", "share_of_atoms": 0.111, "formation_energy_eV_per_atom": -0.301, "structure_is_from": "the Materials Project"}], "energy_above_that_mixture_meV_per_atom": -16}, "measured": ["Measured at an unlisted temperature: a = 8.421 Å, b = 12.235 Å, c = 12.016 Å and β = 130.71° (Zeitschrift für Naturforschung B 57, 133, 2002; COD 7222581). The relaxed volume is 1.9% smaller. In the measured cell, the relaxed fractional coordinates put every atom within 0.08 Å of its measured place.", "Measured: density 5.96 g/cm³ (monoclinic, powder, calculated from X-ray cell).", "Measured: volume 26.07 Å³/atom (diffraction)."], "structure": {"cell": {"a": 8.35, "b": 12.211, "c": 11.892, "beta": 130.62}, "sites": [["Eu", "4e", 0.0153, 0.1625, 0.4746], ["Eu", "4e", 0.4688, 0.6951, 0.5199], ["Ge", "4e", 0.1555, 0.0491, 0.1676], ["Ge", "4e", 0.4861, 0.0202, 0.6865], ["Se", "4e", 0.0589, 0.2058, 0.2249], ["Se", "4e", 0.1024, 0.0945, 0.944], ["Se", "4e", 0.2524, 0.5614, 0.9538], ["Se", "4e", 0.3137, 0.5072, 0.2824], ["Se", "4e", 0.4799, 0.7154, 0.789]], "relaxed_in": "r²SCAN+rVV10", "before_relaxation": {"source": "a measured one from the Crystallography Open Database", "space_group": "P2_1/c", "cell": {"a": 8.421, "b": 12.235, "c": 12.016, "beta": 130.71}, "sites": [["Eu", "4e", 0.0129, 0.1627, 0.4696], ["Eu", "4e", 0.4617, 0.6959, 0.5204], ["Ge", "4e", 0.1584, 0.0505, 0.1651], ["Ge", "4e", 0.4861, 0.02, 0.6863], ["Se", "4e", 0.0644, 0.2058, 0.2219], ["Se", "4e", 0.0996, 0.0893, 0.9401], ["Se", "4e", 0.253, 0.558, 0.9557], ["Se", "4e", 0.3201, 0.5073, 0.284], ["Se", "4e", 0.4777, 0.7132, 0.7918]]}}, "notes_on_the_results": {"notes": ["Through its 9 Se, Eu1 shares faces with 5 Eu and 1 Ge, edges with 3 Ge, and corners with 7 Eu and 3 Ge. Through its 8 Se, Eu2 shares faces with 4 Eu, edges with 1 Eu and 1 Ge, and corners with 7 Eu and 8 Ge. Through its 4 Se, Ge1 shares edges with 2 Eu and 1 Ge, and corners with 7 Eu and 1 Ge (Ge–Se–Ge 121°). Through its 3 Se, Ge2 shares a face with 1 Eu, edges with 2 Eu, and corners with 4 Eu and 1 Ge (Ge–Se–Ge 121°).", "The formation energy is relative to distorted bcc Eu (antiferromagnetic in r²SCAN+rVV10), diamond Ge and trigonal Se.", "The GeSe in the mixture lies 29 meV per atom below a measured form, which is in space group Pnma (COD 1528768).", "Learned potentials relaxed some other structures of this formula and put them higher, and DFT didn't calculate them, so one may still be lower. The nearest is in space group Pnma, and is estimated to lie about 35 meV per atom higher.", "The relaxed crystal is itself among the listed phases, one from the Materials Project, and the Materials Project or the COD lists a sample in its space group.", "The magnetic order is undecided, since the lowest states are too close to rank with confidence.", "The band gap is direct, at the zone-boundary point k = (0.5, 0, 0). The valence bands are as high at the zone-boundary point k = (0.5, 0.5, 0), to within 0.01 eV. r²SCAN puts europium's filled 4f states too high, so the real gap may be much wider than r²SCAN's. Here k is in the reciprocal axes of the conventional cell."], "on_the_method": {"known_error": "On compounds with a large volume per atom in our tests, it missed measured formation enthalpies by 0.06 eV per atom and volumes by 1.7% on average. Its competing phases and elements may have used any of our builds. Put on one zero, their energies agreed within 0.13 meV per atom in nine of ten, but about one magnetic run in fifty ended in another state."}}, "run_times": {"relaxation_and_ground_state": ["The learned potential PET-OMat, first guess at the structure, which DFT may not use (36 atoms): 15 s on 4 vCPUs (AMD EPYC).", "r²SCAN+rVV10 single point, 62 runs (spin-polarised): from 28 s (36 atoms, 12 k-points) to 4.0 min (36 atoms, 60 k-points, light settings) on 16 vCPUs, summing to 1.7 h.", "r²SCAN+rVV10 relaxation, 2 runs (36 atoms, spin-polarised): 69 s (48 k-points, 2 steps) and 96 s (24 k-points, 7 steps) on 16 vCPUs.", "r²SCAN+rVV10 single point with band energies, 2 runs (36 atoms, 96 k-points, spin-polarised): 3.5 min (bands at 53 k-points) and 3.9 min (bands at 114 k-points) on 16 vCPUs (AMD EPYC).", "Together these used 31 vCPU-hours."]}}